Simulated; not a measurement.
{"formula": "Ca2FeNb2O8", "space_group": "C2/c", "property": "Bader charges", "method": {"name": "r²SCAN+U (U = 2.5 eV on Fe), with Bader's analysis of the density", "program": "our DFT code", "known_error": "In our tests on over 100 crystals, our DFT code's and VASP's mean charges of an element differed by 0.01 e in the median, and by about 0.3 e at most, in perchlorates, where our DFT code's match a calculation with all the electrons."}, "notes": ["Sites are numbered by element in the order of the structure's list, and are given only where an element's atoms differ by 0.05 e or more.", "A Bader charge is not an oxidation state: in a salt it's usually smaller, and in an alloy it also counts how the atoms share the space.", "Our own script averages the atoms' charges, and gives any maximum of the density on a bond between two like atoms of a non-metal or metalloid to those atoms.", "The remaining notes are on the crystal's structure and ground state.", "In our tests on oxides, the gap in r²SCAN with a U missed measured ones by 0.5 eV on average, and was about as often too wide as too narrow.", "r²SCAN+U can choose the wrong magnetic order, or give one to a crystal that really has none."], "caution": "The crystal's structure or ground state is in some doubt; see the notes after the results.", "values": {"mean_charges_e": {"Ca": 1.58, "Fe": 1.53, "Nb": 2.81, "O": -1.29}, "charges_of_unlike_sites_e": {"O1": -1.23, "O2": -1.27, "O3": -1.35, "O4": -1.3}, "mean_basin_volumes_Å3": {"Ca": 11.5, "Fe": 10.4, "Nb": 9.5, "O": 13.6}}, "structure": {"cell": {"a": 18.822, "b": 6.332, "c": 5.418, "beta": 91.99}, "sites": [["Ca", "8f", 0.2084, 0.1817, 0.2434], ["Fe", "4e", 0, 0.1428, 0.25], ["Nb", "8f", 0.1121, 0.3489, 0.751], ["O", "8f", 0.057, 0.1509, 0.5763], ["O", "8f", 0.0712, 0.377, 0.083], ["O", "8f", 0.1839, 0.4419, 0.504], ["O", "8f", 0.184, 0.1501, 0.8394]], "relaxed_in": "r²SCAN+U (U = 2.5 eV on Fe)", "starting_structure": "a calculated one from the Materials Project"}, "ground_state": {"method": "r²SCAN+U", "program": "our DFT code", "energy_above_hull_meV_per_atom": 89, "magnetic_order": "ferromagnetic", "kind_of_order_is_decided_in_this_method": false}, "notes_on_the_results": {"notes": ["The remaining notes are on the crystal's structure and ground state.", "The lowest calculated mixture of competing phases rests on the fitted energy of Fe, with which that metal's compounds are usually off by 0.1 eV for each of its atoms, and seldom by over 0.3. Alloys and other metal-rich compounds of Fe are left out in r²SCAN+U, and one of them might lower the mixture.", "The magnetic order is undecided, since the lowest states are too close to rank with confidence.", "The gap depends on the order: in r²SCAN+U and on the same k-points, another state, with opposed spins and no net moment, has a gap that is 0.08 eV wider."]}, "run_times": {"this_property": ["Our DFT code, r²SCAN+U single point with Bader charges (26 atoms, 120 k-points, spin-polarised): 48 s on 16 vCPUs (AMD EPYC)."]}}